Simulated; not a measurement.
{"formula": "ScV(PO4)2", "space_group": "C2/m", "property": "band gap and magnetic moments under pressure", "method": {"name": "r²SCAN+U (U = 1 eV on V), from cells of slightly less and more volume with the shape and atoms relaxed, at 0 K", "program": "dft", "known_error": "In our tests of r²SCAN on nine mostly stiff crystals without moments, the gap's dE/d ln V was on average 1.0 eV from the measured one and its dE/dP 7 meV per GPa, though a soft crystal's error per GPa can be many times that, and those tests say nothing of a magnet's slopes."}, "notes": ["The remaining notes are on the crystal's structure and ground state.", "In our tests on oxides, the gap in r²SCAN with a U missed measured ones by 0.5 eV on average, and was about as often too wide as too narrow.", "r²SCAN+U can choose the wrong magnetic order, or give one to a crystal that really has none."], "caution": "Some of these results are doubtful; see the notes after them.", "structure": {"cell": {"a": 7.895, "b": 5.27, "c": 6.491, "beta": 90.73}, "sites": [["Sc", "2a", 0, 0, 0], ["V", "2c", 0, 0, 0.5], ["P", "4i", 0.3519, 0, 0.7425], ["O", "4i", 0.2413, 0, 0.5491], ["O", "4i", 0.2523, 0, 0.9401], ["O", "8j", 0.0338, 0.2577, 0.2588]], "relaxed_in": "r²SCAN+U (U = 1 eV on V)", "starting_structure": "a calculated one from the Alexandria database"}, "values": {"gap_slope_with_pressure_meV_per_GPa": 0.9, "gap_slope_with_log_volume_eV": -0.09, "least_direct_gap_slope_with_log_volume_eV": -0.22, "log_moment_slope_with_log_volume": 0.12, "hydrostatic_bulk_modulus_GPa": 103}, "ground_state": {"method": "r²SCAN+U", "program": "dft", "energy_above_hull_meV_per_atom": 31, "band_gap_eV": 1.74, "magnetic_order": "antiferromagnetic"}, "notes_on_the_results": {"notes": ["With 2% less and more volume (steps of 0.02 in ln V), and the shape and atoms relaxed, in the same magnetic order, the pressure changes by +2.13 and −1.97 GPa, which is a bulk modulus of 103 GPa. Each 1% of volume changes a by 0.47%, b by 0.08% and c by 0.46%, and the angles too.", "The r²SCAN+U gap changes by −2 meV when squeezed and by −5 meV when stretched, so dE/d ln V is −0.09 eV and dE/dP is 0.9 meV per GPa. The two sides differ, so that slope is rough.", "The least direct gap changes by +4 meV when squeezed and by −5 meV when stretched, so its dE/d ln V is −0.22 eV and its dE/dP is 2.2 meV per GPa.", "The integral of the spin density's size, which is 0.18 μB per atom, changes by −0.24% when squeezed and by +0.24% when stretched, so d ln m/d ln V is 0.12.", "A slope of under 1 eV in the volume is within the method's error, so even its sign is unsure."]}, "run_times": {"this_property": ["r²SCAN+U relaxation in a fixed cell, 9 runs (24 atoms, 160 k-points, spin-polarised): from 61 s (2 steps) to 2.9 min (5 steps) on 16 vCPUs (AMD EPYC), summing to 17 min.", "r²SCAN+U single point with band energies, 3 runs (24 atoms, 160 k-points, spin-polarised): from 41 s (bands at 84 k-points) to 49 s (bands at 83 k-points) on 16 vCPUs (AMD EPYC), summing to 2.2 min.", "Together these used 5.0 vCPU-hours."]}}